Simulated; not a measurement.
{"formula": "MnBO3", "space_group": "C2/c", "property": "vacancy", "of": {"defect": "Mn vacancy", "charge": 0}, "method": {"name": "r²SCAN+U (U = 1.7 eV on Mn) supercell, relaxed in a fixed cell", "program": "dft", "known_error": ""}, "notes": ["It is in a ferromagnetic supercell of 120 atoms that repeats every 10.0 Å.", "With a U, the energy of elemental Mn has a shift that is fitted to measured formation enthalpies.", "In the compound the chemical potential of Mn is at most its element's, and wherever it is lower, the vacancy costs less by as much.", "Only the neutral defect was calculated, though in a crystal with a gap a charged one may cost less.", "The remaining notes are on the crystal's structure and ground state.", "In our tests on oxides, the gap in r²SCAN with a U missed measured ones by 0.5 eV on average, and was about as often too wide as too narrow.", "r²SCAN+U can choose the wrong magnetic order, or give one to a crystal that really has none."], "values": {"formation_energy_with_its_atom_put_in_its_element_eV": 7.27, "element_as": "Mn's fitted energy", "change_of_net_moment_muB": -7.0}, "structure": {"cell": {"a": 8.234, "b": 4.543, "c": 5.825, "beta": 122.88}, "sites": [["Mn", "4c", 0.25, 0.25, 0], ["B", "4e", 0, 0.2352, 0.25], ["O", "4e", 0, 0.5404, 0.25], ["O", "8f", 0.1507, 0.0871, 0.2653]], "relaxed_in": "r²SCAN+U (U = 1.7 eV on Mn)", "starting_structure": "a calculated one from the Materials Project"}, "ground_state": {"method": "r²SCAN+U", "program": "dft", "energy_above_hull_meV_per_atom": 0, "magnetic_order": "ferromagnetic"}, "notes_on_the_results": {"notes": ["Relaxing moves the nearest atoms: 6 O by 0.11 to 0.35 Å outwards. The distances that shorten by 0.4 Å or more, to under 3.6 Å, are 2 Mn–O from 2.23 to 1.82 Å.", "The crystal's gap in r²SCAN+U is 0.50 eV, and the vacancy leaves 1.0 holes in the valence band or near it. Electrons or holes crowd the band of so small a cell, and an estimate of that, 0.06 eV, has been taken off the energy.", "If Mn's charge in the crystal is +3, as was assumed, its vacancy leaves three holes. A U can hold them on single atoms, so relaxations were started with them on chosen atoms, and with none chosen. In the lowest, they go partly to 2 Mn at 3.7 Å from the empty site. The moment within those atoms' spheres is 2.7 μB, against 3.4 in the crystal. Every start ended in that state. No start put a lone hole on a single anion. Other placements may be lower.", "A learned potential (PET-OMat) gave DFT its first guess, and found no other low minimum by pushing the atoms around this vacancy. Four further starting structures for DFT had a new bond between two of the vacancy's anions, or one anion moved into the empty site. Those gave no clearly lower form. Also relaxed: the same site from a starting structure with bonded anions, 0.01 eV higher, but 0.05 eV lower without our estimates for crowded bands (its largest move is O's 0.45 Å and its shortest new contact is Mn–O at 1.82 Å); the same site from a starting structure with bonded anions, 2.22 eV higher (its largest move is O's 1.15 Å and its shortest new contact is O–O at 1.47 Å); the same site from a starting structure with an anion in the empty site, 3.10 eV higher (its largest move is O's 1.93 Å and its shortest new contact is O–O at 1.35 Å).", "The remaining notes are on the crystal's structure and ground state.", "The gap depends on the magnetic order: on the k-points of the final runs in r²SCAN+U, an order with opposed spins at +7.6 meV per Mn has a gap about 0.5 eV wider than the given order's."]}, "run_times": {"this_property": ["The learned potential PET-OMat, relaxations of a supercell with a vacancy (119 atoms, 1 defect position): 84 s on 16 vCPUs (Intel Xeon).", "r²SCAN+U relaxation in a fixed cell, 16 runs (12 k-points, spin-polarised): from 2.1 min (119 atoms, 6 steps) to 9.1 min (119 atoms, 17 steps) on 16 vCPUs, summing to 93 min.", "r²SCAN+U single point (10 atoms, 144 k-points, spin-polarised): 11 s on 4 vCPUs (AMD EPYC).", "r²SCAN+U single point, 3 runs (spin-polarised): from 18 s (10 atoms, 432 k-points) to 5.6 min (119 atoms, 36 k-points) on 16 vCPUs, summing to 10 min.", "Together these used 28 vCPU-hours.", "Its runs, timed or not, include those on the perfect crystal, but not any shared ones behind its element's energy."]}}